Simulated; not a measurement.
{"formula": "GeN2", "space_group": "Pa-3", "property": "phonon spectrum", "method": {"name": "harmonic phonons by finite displacements in r²SCAN", "program": "The DFT code for the forces and phonopy 4.13 for the interpolation, with our own scripts for the force constants and sums", "known_error": "In our tests of r²SCAN on insulators without moments, the highest optical frequency at Γ, without any longitudinal shift, was typically 1.3% from the measured one (91 crystals) and the entropy at 298 K 1.2% (62), with nine in ten within about 6 and 4%, but one soft polar mode was 30% too low."}, "notes": ["The force constants are from frozen waves at 6 distinct wavevectors, on a superlattice that is at least 16 Å across.", "The LO–TO splitting is from Born charges and ε∞ found by perturbation theory with r²SCAN.", "The sums over the modes are given whether or not the crystal survives to each temperature, and leave out anharmonicity and thermal expansion.", "An instability between the calculated wavevectors could be missed, as could a weak one to a uniform strain.", "The Debye temperature is that of a Debye spectrum with the same mean frequency, and can lie far from the usual one, which rests on the sound waves.", "The dispersion's lines are in the reciprocal axes of the conventional cell, and run from Γ up to the wave that doubles the primitive cell. A point with * is interpolated, which is least sure for the lowest branches, and can make a real mode imaginary. At ζ = 0 the longitudinal modes have their shift for that direction.", "The remaining notes are on the crystal's structure and ground state.", "The gap in r²SCAN is typically 20 to 30% too narrow, by our tests."], "values": {"has_imaginary_modes": false, "highest_frequency_cm-1": 983, "optical_frequencies_at_gamma_cm-1": [227, 227, 227, 233, 233, 239, 309, 309, 309, 450, 450, 450, 537, 537, 537, 561, 561, 582, 651, 651, 651, 684, 684, 684, 746, 746, 746, 767, 767, 965, 983, 983, 983], "frequencies_at_zone_boundary_cm-1": {"X": [182, 182, 183, 183, 262, 262, 266, 266, 284, 284, 285, 285, 495, 495, 509, 509, 536, 536, 588, 588, 600, 600, 640, 640, 698, 698, 718, 718, 732, 732, 757, 757, 972, 972, 981, 981], "M": [208, 208, 208, 208, 245, 245, 245, 245, 334, 334, 334, 334, 489, 489, 489, 489, 551, 551, 551, 551, 620, 620, 620, 620, 717, 717, 717, 717, 730, 730, 730, 730, 976, 976, 976, 976], "R": [212, 212, 212, 212, 213, 213, 213, 213, 409, 409, 409, 409, 477, 477, 477, 477, 491, 491, 491, 491, 644, 644, 644, 644, 715, 715, 715, 715, 725, 725, 725, 725, 976, 976, 976, 976]}, "dispersion_cm-1": {"(ζ, 0, 0)": {"ζ = 0": [0, 0, 0, 227, 227, 227, 233, 233, 239, 309, 309, 311, 450, 450, 537, 537, 537, 561, 561, 582, 636, 651, 651, 680, 684, 684, 684, 746, 746, 746, 767, 767, 965, 983, 983, 983], "ζ = 1/4*": [109, 109, 158, 216, 222, 242, 247, 252, 253, 302, 304, 310, 465, 468, 525, 534, 548, 553, 556, 578, 620, 630, 641, 662, 690, 693, 694, 738, 742, 749, 753, 765, 967, 980, 982, 982], "ζ = 1/2": [182, 182, 183, 183, 262, 262, 266, 266, 284, 284, 285, 285, 495, 495, 509, 509, 536, 536, 588, 588, 600, 600, 640, 640, 698, 698, 718, 718, 732, 732, 757, 757, 972, 972, 981, 981]}, "(ζ, ζ, 0)": {"ζ = 0": [0, 0, 0, 227, 227, 227, 233, 233, 239, 309, 309, 311, 450, 450, 537, 537, 537, 561, 561, 582, 636, 651, 651, 680, 684, 684, 684, 746, 746, 746, 767, 767, 965, 983, 983, 983], "ζ = 1/4": [133, 150, 220, 225, 226, 233, 240, 242, 290, 292, 317, 318, 460, 479, 519, 531, 537, 542, 562, 576, 613, 626, 628, 660, 692, 701, 703, 734, 741, 743, 744, 754, 968, 979, 979, 981], "ζ = 1/2": [208, 208, 208, 208, 245, 245, 245, 245, 334, 334, 334, 334, 489, 489, 489, 489, 551, 551, 551, 551, 620, 620, 620, 620, 717, 717, 717, 717, 730, 730, 730, 730, 976, 976, 976, 976]}, "(ζ, ζ, ζ)": {"ζ = 0": [0, 0, 0, 227, 227, 227, 233, 233, 239, 309, 309, 311, 450, 450, 537, 537, 537, 561, 561, 582, 636, 651, 651, 680, 684, 684, 684, 746, 746, 746, 767, 767, 965, 983, 983, 983], "ζ = 1/4*": [158, 158, 220, 220, 220, 241, 254, 254, 280, 331, 331, 344, 471, 471, 515, 515, 529, 549, 549, 549, 616, 627, 627, 659, 699, 699, 711, 733, 733, 741, 742, 742, 970, 979, 979, 979], "ζ = 1/2": [212, 212, 212, 212, 213, 213, 213, 213, 409, 409, 409, 409, 477, 477, 477, 477, 491, 491, 491, 491, 644, 644, 644, 644, 715, 715, 715, 715, 725, 725, 725, 725, 976, 976, 976, 976]}}, "density_of_states": {"bin_width_cm-1": 50, "percent_of_modes": [0, 0, 1, 4, 14, 5, 7, 2, 0, 7, 10, 5, 10, 4, 18, 2, 0, 0, 0, 11]}, "mean_frequency_cm-1": 539, "mean_frequency_by_element_cm-1": {"Ge": 272, "N": 672}, "debye_temperature_of_the_mean_frequency_K": 1033, "widest_gap_cm-1": 198, "branch_groups": [{"branches": 12, "range_cm-1": [0, 409], "kinetic_energy_percent": {"Ge": 94}}, {"branches": 20, "range_cm-1": [450, 767], "kinetic_energy_percent": {"N": 96}}, {"branches": 4, "range_cm-1": [965, 983], "kinetic_energy_percent": {"N": 100}}], "zero_point_energy_meV_per_atom": 100.2, "vibrational_free_energy_meV_per_atom": {"50 K": 100, "100 K": 100, "200 K": 96, "298 K": 88, "600 K": 33, "1000 K": -91}, "vibrational_entropy_J_per_K_mol_atoms": {"50 K": 0.2, "100 K": 1.4, "200 K": 5.8, "298 K": 10.7, "600 K": 23.6, "1000 K": 35.2}, "isochoric_heat_capacity_J_per_K_mol_atoms": {"50 K": 0.6, "100 K": 3.5, "200 K": 9.9, "298 K": 14.8, "600 K": 21.4, "1000 K": 23.5}, "isochoric_specific_heat_at_298_K_J_per_g_K": 0.441, "mean_on_site_force_constant_N_per_m": {"Ge": 359, "N": 398}, "rms_displacement_along_one_axis_at_298_K_Å": {"Ge": 0.045, "N": 0.051}, "rms_displacement_along_one_axis_at_0_K_Å": {"Ge": 0.031, "N": 0.044}}, "structure": {"cell": {"a": 4.678}, "sites": [["Ge", "4a", 0, 0, 0], ["N", "8c", 0.4103, 0.4103, 0.4103]], "relaxed_in": "r²SCAN", "starting_structure": "a calculated one from the Open Quantum Materials Database"}, "ground_state": {"method": "r²SCAN", "program": "dft", "energy_above_hull_meV_per_atom": 325, "magnetic_order": "none"}, "notes_on_the_results": {"notes": ["The optical frequencies at Γ are without the shift of the longitudinal modes, which takes none above the highest.", "The zone's boundary is listed only where a wave doubles the cell. The softest mode there has 87% of its kinetic energy on Ge and 13% on N, and moves the atoms mostly across the wavevector. Ge moves furthest."]}, "run_times": {"this_property": ["r²SCAN single point, 5 runs (12 atoms, 128 k-points): 6 to 12 s each on 4 vCPUs (AMD EPYC), summing to 50 s.", "r²SCAN single point, 31 runs: from 7 s (24 atoms, 64 k-points) to 25 s (48 atoms, 32 k-points) on 16 vCPUs (AMD EPYC), summing to 8.1 min.", "r²SCAN DFPT permittivity and Born charges with their ground state (12 atoms, 5×5×5 k-mesh, further k-points of its own for the field's response): 14 s on 4 vCPUs (Intel Xeon Platinum 8259CL).", "phonopy, phonon spectrum and thermal properties from given force constants (12 atoms): 3 s on 4 vCPUs (AMD EPYC).", "phonopy, phonon density of states from given force constants (12 atoms): 2 s on 4 vCPUs (AMD EPYC).", "phonopy, phonon dispersion from given force constants (12 atoms): 2 s on 4 vCPUs (AMD EPYC).", "Together these used 2.2 vCPU-hours."]}}